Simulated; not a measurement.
{"formula": "SrIr2In9", "space_group": "P6/mmm", "property": "relaxed structure and formation energy", "method": {"name": "r²SCAN", "program": "dft", "known_error": "On alloys and other crystals with few anions or none in our tests, it missed measured formation enthalpies by 0.05 eV per atom and volumes by 1.5% on average. Its competing phases and elements may have used any of our builds. Put on one zero, their energies agreed within 0.13 meV per atom in nine of ten, but about one magnetic run in fifty ended in another state."}, "notes": ["A learned potential took the relaxation's first steps, and DFT finished it. No distortion of lower symmetry was looked for, except any that an order of spins or orbitals brings, so the crystal may be unstable against one.", "The values with spin–orbit coupling rest on a further run, with no atom moved. All the others leave it out.", "The hull is built from a list of measured and predicted phases of these elements, in the same method. Most of those were relaxed by a learned potential and then loosely by DFT, which in a few left the potential's cell as it was.", "In our tests the cohesive energies of 22 transition metals missed by 0.4 eV per atom on average, and a compound carries its elements' errors in proportion.", "The states at the Fermi level are averaged over about 0.1 eV.", "A label such as In1 counts that element's sites, in the structure's order.", "The formation energy is relative to fcc Sr (ferromagnetic in r²SCAN, unlike the real metal; the moments lower that metal by about 8 meV per Sr atom), fcc Ir and tetragonal In.", "Our list of phases has no other structure of this formula, so none was compared."], "values": {"formation_energy_eV_per_atom": -0.343, "energy_above_hull_meV_per_atom": 8, "cohesive_energy_eV_per_atom": 3.48, "band_gap_eV": 0.0, "states_at_fermi_level_per_eV_per_atom": 0.18, "unenhanced_sommerfeld_coefficient_mJ_per_K2_per_mol_of_atoms": 0.43, "density_g_per_cm3": 8.51, "volume_Å3_per_atom": 24.48, "magnetic_order": "none", "formation_energy_with_spin_orbit_eV_per_atom": -0.34, "band_gap_with_spin_orbit_eV": 0.0, "states_at_fermi_level_with_spin_orbit_per_eV_per_atom": 0.18, "dimensions_of_bonding": 3, "is_polar": false, "nearest_neighbours_Å": {"Ir–In": 2.58, "Sr–In": 3.82}, "neighbours": {"Sr": "12 In at 3.82 Å and 2 Sr at 4.25 Å", "Ir": "9 In (3 at 2.58 and 6 at 2.90 Å) [tricapped trigonal prism]", "In1": "2 Ir at 2.58 Å (180° apart) and 8 In at 3.16 Å", "In2": "2 Ir at 2.90 Å, 8 In (4 at 3.16, 2 at 3.18 and 2 at 3.42 Å) and 2 Sr at 3.82 Å"}, "lowest_mixture_of_other_formulas": [{"formula": "SrIr2In8", "space_group": "Pbam", "share_of_atoms": 0.55, "formation_energy_eV_per_atom": -0.379, "structure_is_from": "the Materials Project"}, {"formula": "SrIrIn6", "space_group": "Pmma", "share_of_atoms": 0.267, "formation_energy_eV_per_atom": -0.39, "structure_is_from": "OQMD"}, {"formula": "Ir2In9", "space_group": "P2_1/c", "share_of_atoms": 0.183, "formation_energy_eV_per_atom": -0.212, "structure_is_by_analogy": true}], "energy_above_that_mixture_meV_per_atom": 8}, "structure": {"cell": {"a": 8.928, "c": 4.255}, "sites": [["Sr", "1a", 0, 0, 0], ["Ir", "2c", "1/3", "2/3", 0], ["In", "3f", 0.5, 0, 0], ["In", "6m", 0.2055, 0.411, 0.5]], "relaxed_in": "r²SCAN", "before_relaxation": {"source": "a calculated one from the Alexandria database", "space_group": "P6/mmm", "cell": {"a": 9.012, "c": 4.275}, "sites": [["Sr", "1a", 0, 0, 0], ["Ir", "2c", "1/3", "2/3", 0], ["In", "3f", 0.5, 0, 0], ["In", "6m", 0.2049, 0.4098, 0.5]]}}, "notes_on_the_results": {"notes": ["The relaxed crystal is itself among the listed phases, one built by analogy with a form of BaIr₂In₉.", "No moments survive from a start with parallel spins."]}, "run_times": {"relaxation_and_ground_state": ["The learned potential PET-MAD, first guess at the structure, which DFT may not use (12 atoms): 12 s on 4 vCPUs (AMD EPYC).", "r²SCAN single point, 3 runs (12 atoms): from 5 s (128 k-points, light settings) to 19 s (54 k-points, spin-polarised) on 4 vCPUs, summing to 32 s.", "r²SCAN relaxation, 3 runs (12 atoms): from 12 s (225 k-points, 4 steps) to 29 s (225 k-points, 5 steps) on 16 vCPUs (Intel Xeon), summing to 59 s.", "r²SCAN single point with band energies (12 atoms, 225 k-points, bands at 98 k-points): 7 s on 16 vCPUs (AMD EPYC).", "r²SCAN single point with density of states (12 atoms, 112 k-points, 896-point k-mesh for the density of states): 9 s on 16 vCPUs (Intel Xeon).", "r²SCAN+SOC single point with density of states (12 atoms, 112 k-points, 896-point k-mesh for the density of states): 30 s on 16 vCPUs (Intel Xeon).", "Together these used 31 vCPU-minutes."]}}